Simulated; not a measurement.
{"formula": "HfTaSe4", "space_group": "C2/m", "property": "optical response and colour of a metal", "method": {"name": "r²SCAN+rVV10", "program": "dft", "known_error": "In our tests on 21 metals, its reflectance near 633 nm missed the measured one by 4 percentage points in the median, but by 19 to 28 in copper, TiN and AuAl₂, and in an earlier test by 38 in VN."}, "notes": ["The spectrum is that of independent particles, without local fields or spin–orbit coupling. The free electrons' damping isn't calculated, but taken as 0.1 eV. The transitions between bands are smeared by 0.1 eV, and their lifetimes, which would smooth peaks and dips, are left out.", "A reflectance is a flat surface's at normal incidence, and the colour is that of its mirror reflection in daylight. They and ε are means over polarisations. The film is free-standing and has that mean ε, and the sunlight is AM1.5G. The sphere is far smaller than the wavelength, and a value for a range is a mean over photon energy.", "Local fields would change ε most for light polarised perpendicular to its layers.", "The lowest plasmon is taken as the first energy at which ε₁ rises through zero with an ε₂ under 2, or under 5 if that zero is sharp. The strongest peak of energy loss can lie far higher. Over 8 eV ε₁ often grazes zero, so the plasmon can be many eV wide, and another zero could have counted. Its energy hasn't been tested against measurement."], "values": {"unscreened_plasma_energy_of_free_electrons_eV": 3.48, "least_unscreened_plasma_energy_over_polarisations_eV": 1.1, "polarisation_of_plasmon_and_onset": "in the direction in which the crystal conducts best", "lowest_plasmon_eV": 20.19, "interband_onset_eV": null, "reflectance_percent": {"450 nm": 29, "550 nm": 38, "633 nm": 41, "650 nm": 41}, "permittivity_at_633_nm": {"ε1": 3.1, "ε2": 11}, "interband_ε2": {"0.5 eV": 1.6, "0.75 eV": 1.9, "1 eV": 3.2, "1.25 eV": 5.9, "1.5 eV": 9.4, "2 eV": 11, "3 eV": 4.2, "5 eV": 8.3}, "colour_CIELAB": {"L*": 68, "a*": 1, "b*": 12, "C*": 12}, "sunlight_absorbed_by_an_opaque_piece_percent": 62, "daylight_through_a_10_nm_film_percent": 48, "width_of_hyperbolic_range_eV": 0.57, "absorption_of_a_small_sphere_in_water_um2_per_um3": {"400 to 700 nm": 19, "700 to 1350 nm": 7.1}, "mean_interband_ε2_from_800_to_2500_nm": 4.3}, "structure": {"cell": {"a": 13.938, "b": 3.602, "c": 6.27, "beta": 116.44}, "sites": [["Hf", "2a", 0, 0, 0], ["Ta", "2d", 0, 0.5, 0.5], ["Se", "4i", 0.1279, 0, 0.7879], ["Se", "4i", 0.3712, 0, 0.6982]], "relaxed_in": "r²SCAN+rVV10", "starting_structure": "a calculated one, made by putting other elements into a structure from the Materials Project or the Crystallography Open Database and relaxing it with the learned potential PET-OMat"}, "ground_state": {"method": "r²SCAN+rVV10", "program": "dft", "energy_above_hull_meV_per_atom": 44, "magnetic_order": "none"}, "notes_on_the_results": {"notes": ["The free electrons' plasma energy is 3.48 eV (4.4 along b, 4.0 along c and 1.1 perpendicular to the bc plane). The plasmon is given for light polarised in the direction in which the crystal conducts best. That polarisation's ε₁ first rises through zero at 1.08 eV, but with an ε₂ of 4.9 that is too damped to count as a plasmon. With such a loss a zero counts only if its width is under a fifth of its energy, and this one's width is 0.27 eV, which depends on the assumed damping. The lowest zero that is sharp, or has little loss, is the plasmon at 20.19 eV.", "Up to 8 eV, the mean ε₂ of the transitions between bands has local peaks of 12 at 1.8 eV and 10 at 6.2 eV. For light polarised in the direction in which the crystal conducts best, the ε₂ of the transitions between bands is already over 1 at 0.3 eV, the lowest energy that is looked at, so no onset is given. A clear window, in which it stays under 1 just above the plasmon, is looked for only where the plasmon lies under 5 eV.", "At 633 nm, by axis, ε is −1.9 + 17i along c, 2.4 + 13i along b and 8.7 + 4.6i perpendicular to the bc plane. Depending on the polarisation, the reflectance runs from 28 to 53%, a contrast of 25 points.", "Between 0.5 and 5 eV, a small sphere of it in water absorbs with its most prominent peak at 2.84 eV, where its cross-section for each volume is 25 μm² per μm³ and ε is 0.95 + 5.8i for the polarisation that absorbs most. The sphere's plasmon needs ε₁ near −3.5 and a small ε₂.", "From 0.42 eV to 0.99 eV the crystal is hyperbolic: ε₁ is negative for one polarisation and positive for another, and in both larger in size than ε₂. The loss matters least at 0.62 eV, where ε is −38 + 9.6i along b and 6.6 + 0.79i perpendicular to the bc plane. Its lower end is set by the positive ε₁, and just beyond it ε is 2.0 + 2.4i perpendicular to the bc plane. Its upper end is set by the negative ε₁, and just beyond it ε is −3.6 + 3.8i along b."]}, "run_times": {"this_property": ["r²SCAN+rVV10 single point with independent-particle optics (6 atoms, 432 k-points, 103 bands, k·p interpolation between the k-points): 1.7 min on 4 vCPUs (AMD EPYC)."]}}